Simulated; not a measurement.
{"formula": "C11H11ClNO5Re", "space_group": "Pc", "property": "orbital make-up of the electronic states", "method": {"name": "r²SCAN+rVV10, with Löwdin's projections of the states", "program": "our DFT code", "known_error": "In our tests on 61 crystals, our DFT code and VASP agreed within 0.05 eV on a centre and 1 point on a share nine times in ten, but another choice of orbitals often changes a share by 10 to 60% of itself, and typically moves a centre by 0.1 eV, or by 0.3 for an early metal's d and 0.7 for a metal's p."}, "notes": ["Our DFT code projects the states on free atoms' orbitals, made orthogonal by Löwdin's method, and our own script averages over energy, so counts and shares are approximate.", "A shell's centre is the mean energy of the middle 80% of its filled states, over all its element's atoms, and its marks are the means around their 10% and 90% points. Its count includes its share of the bonds, so a formally empty shell has one too.", "Energies are from the valence-band top, and states are counted down to −12 eV. A shell may have gaps between its marks, so its centre is a mean and needn't be a level. Weight in a distant band can pull a mark far out, and the centre too.", "The shares of the highest filled and the lowest empty state are means over any states that are degenerate with them. Those within 0.3 eV can differ, since a flatter band nearby can outweigh that state.", "The rest of the states lies in shells that aren't named, such as most elements' outer s, or in no orbital, as between the atoms. Most metals' empty p shells aren't projected on, so their neighbours' counts and shares take in part of that weight.", "These states are calculated without spin–orbit coupling, which would split Re 5d.", "The remaining notes are on the crystal's structure and ground state.", "In a crystal of molecules, the gap in r²SCAN+rVV10 was typically 35 to 45% narrower than by G₀W₀ in our tests."], "caution": "Some of these results are doubtful; see the notes after them.", "structure": {"cell": {"a": 6.563, "b": 8.203, "c": 12.267, "beta": 104.3}, "sites": [["N", "2a", -0.0001, 0.1936, -0.0023], ["H", "2a", 0.0372, 0.4174, 0.4208], ["H", "2a", 0.1035, 0.4709, 0.1627], ["H", "2a", 0.2894, 0.3112, 0.3387], ["H", "2a", 0.4103, 0.4196, 0.9563], ["H", "2a", 0.4774, 0.434, 0.2912], ["H", "2a", 0.5268, 0.2224, 0.3183], ["H", "2a", 0.5798, 0.4207, 0.5247], ["H", "2a", 0.5955, 0.3803, 0.0859], ["H", "2a", 0.684, 0.1855, 0.7372], ["H", "2a", 0.7981, 0.4793, 0.7448], ["H", "2a", 0.8228, 0.011, 0.9034], ["Re", "2a", 0.1389, 0.0372, 0.1397], ["C", "2a", 0.0585, 0.3509, 0.0029], ["C", "2a", 0.1992, 0.4129, 0.1119], ["C", "2a", 0.2647, 0.081, 0.7736], ["C", "2a", 0.345, 0.0487, 0.5706], ["C", "2a", 0.406, 0.3139, 0.289], ["C", "2a", 0.491, 0.4723, 0.0371], ["C", "2a", 0.7888, 0.2367, 0.8115], ["C", "2a", 0.8521, 0.3984, 0.8159], ["C", "2a", 0.8653, 0.1383, 0.904], ["C", "2a", 0.9822, 0.1525, 0.5936], ["C", "2a", 0.9874, 0.4566, 0.9135], ["O", "2a", 0.3048, 0.2741, 0.1735], ["O", "2a", 0.3376, 0.1572, 0.853], ["O", "2a", 0.3424, 0.471, 0.5977], ["O", "2a", 0.4704, 0.1047, 0.5298], ["O", "2a", 0.8896, 0.2719, 0.5643], ["Cl", "2a", 0.8862, 0.1799, 0.2279]], "relaxed_in": "r²SCAN+rVV10", "starting_structure": "a measured one from the Crystallography Open Database"}, "values": {"filled_shells": {"N 2p": {"electrons_per_atom": 3.6, "centre_eV": -5.42, "lower_mark_eV": -10.6, "upper_mark_eV": -2.5}, "H 1s": {"electrons_per_atom": 0.7, "centre_eV": -5.78, "lower_mark_eV": -10.2, "upper_mark_eV": -2.6}, "Re 5d": {"electrons_per_atom": 5.7, "centre_eV": -2.22, "lower_mark_eV": -7.2, "upper_mark_eV": 0.0}, "C 2p": {"electrons_per_atom": 2.6, "centre_eV": -5.51, "lower_mark_eV": -9.3, "upper_mark_eV": -2.0}, "O 2p": {"electrons_per_atom": 4.4, "centre_eV": -5.23, "lower_mark_eV": -8.4, "upper_mark_eV": -1.5}, "Cl 3p": {"electrons_per_atom": 5.6, "centre_eV": -1.71, "lower_mark_eV": -2.9, "upper_mark_eV": -0.3}}, "shares_within_0.3_eV_of_the_valence_band_top_percent": {"Re 5d": 45, "O 2p": 20, "Cl 3p": 20, "C 2p": 12, "the rest": 2}, "shares_within_0.3_eV_of_the_conduction_band_bottom_percent": {"C 2p": 67, "N 2p": 22, "O 2p": 3, "H 1s": 2, "Cl 3p": 1, "Re 5d": 1, "the rest": 5}, "shares_of_the_highest_filled_state_percent": {"Re 5d": 46, "Cl 3p": 21, "O 2p": 19, "C 2p": 12, "the rest": 2}, "shares_of_the_lowest_empty_state_percent": {"C 2p": 66, "N 2p": 21, "O 2p": 3, "H 1s": 3, "Cl 3p": 1, "Re 5d": 1, "the rest": 5}}, "ground_state": {"method": "r²SCAN+rVV10", "program": "our DFT code", "energy_above_hull_meV_per_atom": 249, "magnetic_order": "none"}, "notes_on_the_results": {"notes": ["What a shell has below the lowest energy that is counted, as in the 2s bands of N, O and F, is left out, so its count can be short. That limit may run through a band here, so the marks and centres of N 2p and H 1s may depend on it."]}, "run_times": {"this_property": ["Our DFT code, r²SCAN+rVV10 single point with density of states (60 atoms, 36 k-points, 315-point k-mesh for the density of states): 5.0 min on 16 vCPUs (Intel Xeon)."]}}